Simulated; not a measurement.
{"material": "amorphous SiO₂/largely crystalline HfO₂ with an oxide layer of 75% Ti and 25% Yb", "family": "dipole layers between amorphous silica and largely crystalline hafnia", "design": {"dopant": "Ti", "codopant": "Yb", "share": 25}, "added_cations_1e14_per_cm2": {"Ti": 5.44, "Yb": 1.81}, "method": "Learned potentials made this structure. NEP89 quenched the two films, and PET-MAD relaxed them, and then, with every mass set to 25 u, melted the middle of the stack at 5000 K, held it at 3200 K for 4.5 ps, cooled it to 1400 K in 9 ps and then to 100 K, and relaxed it. r²SCAN in VASP at 420 eV (PAW, Γ point, dipole correction) then relaxed it for up to 12 steps, towards 0.12 eV/Å. Atoms tagged 0 stayed where the potentials put them, and those tagged 2 moved as one body. A threshold shift is the vacuum step of a blank, which is the same stack with a layer of HfO₂, less this stack's. The learned potential is poor for open 4f shells, so it melted Lu in place of Yb, and only the DFT relaxation tells the two apart. There Yb is trivalent, with its 4f electrons held in the core, so their levels are left out of the gap. Our DFT code has no PAW file of Eu, Gd or Yb with 4f in the core, so VASP calculated these cells. The undoped ones are our DFT code's.", "check_against_measurements": "This method missed its check: for six elements, differences between mean shifts were 0.32 V off, where 0.25 was allowed and predicting no change gives 0.44. That supports a large change's direction, and not its size. The other quantities are unchecked. Measured with Ti alone, in other stacks: about +0.25 V for 1 nm of its oxide (Maeng et al., Applied Physics Letters 96, 082905, 2010). No measured shift was compared for Yb.", "limits": "There is no silicon channel, gate metal or fixed charge, and the layer was put at the interface by hand. The potentials have no explicit long-range electrostatics. PET-MAD's energies favour large dipoles more than r²SCAN's do, so it probably exaggerates differences between layers. The slab's free faces can set its gap. The melt's height is fixed by an assumed volume for each oxide, which the added thickness mostly repeats.", "note": "This is one small glass. Its step scatters from glass to glass by 0.6 to 1.2 V, depending on the layer, so only the mean of many is a prediction. A state's shares are of its weight inside VASP's PAW spheres, and another division would give other shares.", "zero_of_the_shifts": "The blank only adds HfO₂ to HfO₂, which should shift nothing, yet its vacuum step lies 0.26 ± 0.05 V from that of the stack with no layer, for an unknown cause. So the zero of these shifts is unsure by about that much, and those from the blank were mostly more negative than the measured ones. This layer's mean shift is negative from the blank and positive from the stack with no layer, so the calculation doesn't show which way it moves a threshold.", "threshold_shift_of_all_cells_V": {"mean": -0.087, "standard_error": 0.07, "cells": 126, "mean_from_the_stack_with_no_layer": 0.182}, "r2SCAN": {"vacuum_step_hafnia_less_silica_eV": -1.323, "slab_gap_eV": 2.76, "highest_filled_state_shares": {"Si": 0.0, "O": 0.94, "Hf": 0.06, "Ti": 0.0, "Yb": 0.0}, "lowest_empty_state_shares": {"Si": 0.0, "O": 0.09, "Hf": 0.04, "Ti": 0.87, "Yb": 0.0}, "threshold_shift_V": -0.594, "largest_force_left_eV_per_angstrom": 0.112, "dopants": {"Ti": {"effective_coordination_number": 4.46, "oxygen_bond_angstrom": 1.896, "share_of_its_oxygens_on_Si": 0.29, "share_of_its_oxygens_on_Hf": 0.62}, "Yb": {"effective_coordination_number": 5.9, "oxygen_bond_angstrom": 2.236, "share_of_its_oxygens_on_Si": 0.36, "share_of_its_oxygens_on_Hf": 0.55}}, "Si_O_Si_bridges": 43, "oxygens_on_one_Si": 10, "O_O_bonds": 0}, "structure_from_the_learned_potentials": {"cell_angstrom": [10.5, 10.5, 29.0], "elements": "Si Si O O Si O Si O O O O O Si O O O Si O O O O Si O O Si O O O O O Si O O O O O O Si O O Si O O O Si O O O O O O Si O Si O O O Si O Si Si O Si Si Si Si Si O Si O Si O O O O Hf O Hf O O Hf O O Hf Hf Hf O Hf Hf O Hf O O O O O O O O Hf Hf O O O Hf Hf O Hf O O O O O Hf O O Hf Hf O O O Hf O O O O O Hf O O O Hf Hf O O O O Hf Hf Hf O O O O Ti O O Yb Ti O O O O O O Ti Ti O O O O O Yb Ti Ti O O", "tags": "11101100101010010100111100111001100011101110011100100000011110100000011022212222111112112111122221212221221222112112221111211121112221221121212111111111111111111111111", "positions_angstrom": [[10.221, 7.061, 11.661], [9.193, 4.329, 11.89], [9.721, 7.455, 10.17], [8.092, 8.083, 7.93], [9.272, 2.429, 9.457], [9.027, 7.614, 12.611], [3.524, 4.917, 7.955], [3.116, 3.634, 7.01], [1.722, 10.418, 10.052], [4.098, 6.416, 5.463], [7.736, 2.014, 17.608], [0.769, 2.7, 6.034], [0.123, 0.044, 14.672], [2.774, 8.664, 6.433], [2.64, 6.227, 7.596], [7.812, 1.818, 9.705], [5.498, 5.743, 6.095], [9.618, 3.495, 10.597], [1.29, 6.825, 5.507], [4.812, 10.078, 6.027], [3.4, 8.452, 10.633], [4.226, 4.781, 10.779], [10.323, 5.479, 11.985], [3.999, 0.477, 11.072], [6.309, 0.128, 6.221], [5.06, 5.32, 7.602], [3.551, 5.983, 11.685], [4.404, 3.358, 11.539], [3.28, 4.563, 9.496], [6.863, 2.955, 7.664], [2.055, 2.389, 6.99], [5.307, 1.992, 9.61], [3.473, 7.956, 13.29], [10.346, 6.828, 7.848], [1.585, 2.335, 8.548], [8.13, 5.674, 8.942], [3.83, 0.716, 16.287], [6.589, 0.327, 13.331], [6.1, 1.414, 12.218], [6.619, 6.899, 6.039], [1.234, 1.461, 9.934], [10.172, 1.152, 9.765], [7.758, 4.988, 11.551], [3.594, 10.123, 8.462], [2.75, 7.057, 6.202], [7.568, 1.193, 14.399], [6.472, 7.173, 13.447], [7.066, 7.389, 10.871], [6.418, 1.572, 5.462], [9.166, 7.465, 5.607], [1.602, 2.168, 11.362], [3.431, 10.082, 6.856], [10.021, 4.987, 6.097], [7.791, 7.989, 6.322], [2.642, 0.963, 6.492], [6.151, 4.342, 5.488], [6.517, 0.387, 7.806], [2.87, 7.482, 11.828], [1.25, 7.575, 11.901], [3.252, 9.961, 10.038], [4.919, 1.829, 11.191], [9.66, 3.036, 8.017], [7.139, 5.835, 10.328], [9.029, 7.041, 8.769], [10.364, 6.546, 6.237], [6.956, 3.012, 6.031], [6.589, 1.735, 8.692], [8.534, 3.008, 5.635], [9.867, 3.431, 6.442], [9.0, 3.505, 13.264], [7.445, 7.945, 12.395], [7.341, 9.453, 5.769], [6.018, 7.404, 23.532], [8.41, 9.153, 21.525], [3.21, 0.404, 23.479], [1.137, 4.422, 16.079], [5.688, 2.154, 21.721], [9.827, 0.4, 22.01], [6.017, 0.405, 23.532], [3.16, 9.155, 21.522], [3.681, 7.22, 17.953], [1.735, 0.277, 14.401], [9.819, 0.653, 15.959], [6.386, 2.135, 19.527], [1.006, 2.214, 19.707], [7.161, 9.153, 23.109], [4.885, 7.403, 19.639], [9.208, 0.392, 18.123], [4.576, 7.404, 22.005], [2.241, 3.837, 19.343], [6.481, 9.281, 19.417], [10.221, 0.422, 19.954], [0.103, 5.184, 17.804], [5.688, 5.653, 21.72], [3.16, 2.155, 21.523], [0.768, 0.401, 23.535], [3.16, 5.657, 21.523], [7.364, 7.452, 19.607], [8.458, 3.905, 23.484], [8.968, 3.814, 18.091], [1.913, 5.651, 23.11], [6.017, 3.905, 23.534], [0.438, 9.153, 21.722], [1.932, 8.358, 16.029], [7.162, 5.653, 23.11], [1.913, 2.152, 23.11], [7.439, 3.819, 19.537], [7.162, 2.153, 23.11], [0.768, 3.902, 23.538], [3.208, 3.904, 23.478], [10.214, 7.308, 19.839], [7.976, 5.647, 17.996], [8.409, 2.155, 21.526], [4.745, 6.707, 14.288], [0.02, 9.24, 18.063], [3.209, 7.404, 23.481], [9.825, 7.402, 22.01], [4.576, 3.905, 22.006], [5.004, 0.408, 19.969], [9.609, 7.259, 16.372], [5.043, 5.452, 17.891], [6.424, 5.66, 19.433], [0.437, 5.652, 21.723], [9.627, 3.56, 15.978], [10.187, 3.974, 19.913], [2.08, 7.124, 19.446], [0.437, 2.152, 21.725], [3.836, 0.393, 18.239], [10.322, 9.033, 14.307], [2.15, 0.637, 19.34], [0.769, 7.402, 23.535], [1.914, 9.151, 23.109], [9.825, 3.902, 22.011], [1.107, 5.932, 14.913], [8.458, 7.404, 23.485], [8.459, 0.402, 23.483], [7.556, 0.49, 19.596], [8.996, 7.491, 18.224], [4.577, 0.405, 22.007], [1.27, 9.078, 19.535], [5.688, 9.155, 21.719], [4.47, 7.601, 16.001], [8.409, 5.656, 21.525], [2.967, 9.077, 18.316], [3.867, 4.032, 18.232], [7.989, 9.223, 17.897], [5.638, 5.3, 10.192], [3.429, 9.59, 15.03], [1.767, 1.909, 13.229], [7.256, 9.56, 12.548], [5.496, 10.273, 14.39], [10.226, 1.244, 13.571], [5.533, 2.852, 15.39], [4.935, 2.268, 18.087], [2.521, 5.554, 17.648], [9.097, 2.322, 14.628], [3.907, 3.142, 14.92], [1.499, 3.24, 14.403], [10.388, 2.192, 18.097], [4.116, 4.892, 14.392], [4.906, 3.959, 19.91], [5.528, 9.832, 17.742], [6.079, 1.022, 16.198], [0.489, 7.627, 15.336], [1.168, 5.509, 19.294], [2.955, 3.381, 16.606], [3.537, 1.91, 13.529]]}, "structure_after_r2SCAN": {"cell_angstrom": [10.5, 10.5, 29.0], "elements": "Si Si O O Si O Si O O O O O Si O O O Si O O O O Si O O Si O O O O O Si O O O O O O Si O O Si O O O Si O O O O O O Si O Si O O O Si O Si Si O Si Si Si Si Si O Si O Si O O O O Hf O Hf O O Hf O O Hf Hf Hf O Hf Hf O Hf O O O O O O O O Hf Hf O O O Hf Hf O Hf O O O O O Hf O O Hf Hf O O O Hf O O O O O Hf O O O Hf Hf O O O O Hf Hf Hf O O O O Ti O O Yb Ti O O O O O O Ti Ti O O O O O Yb Ti Ti O O", "tags": "11101100101010010100111100111001100011101110011100100000011110100000011022212222111112112111122221212221221222112112221111211121112221221121212111111111111111111111111", "positions_angstrom": [[10.296, 7.05, 11.59], [9.237, 4.353, 11.832], [9.759, 7.504, 10.137], [8.092, 8.083, 7.93], [9.292, 2.383, 9.442], [9.106, 7.51, 12.594], [3.524, 4.917, 7.955], [3.116, 3.634, 7.01], [1.782, 10.428, 10.113], [4.098, 6.416, 5.463], [8.192, 2.172, 17.234], [0.769, 2.7, 6.034], [0.349, 0.169, 14.408], [2.774, 8.664, 6.433], [2.64, 6.227, 7.596], [7.841, 1.757, 9.668], [5.498, 5.743, 6.095], [9.616, 3.434, 10.596], [1.29, 6.825, 5.507], [4.812, 10.078, 6.027], [3.437, 8.409, 10.528], [4.259, 4.785, 10.765], [10.417, 5.459, 11.827], [4.11, 0.418, 11.073], [6.309, 0.128, 6.221], [5.06, 5.32, 7.602], [3.605, 5.988, 11.694], [4.477, 3.379, 11.525], [3.29, 4.576, 9.5], [6.863, 2.955, 7.664], [2.055, 2.389, 6.99], [5.314, 2.006, 9.615], [3.595, 8.055, 13.159], [10.346, 6.828, 7.848], [1.585, 2.335, 8.548], [8.13, 5.674, 8.942], [4.165, 0.887, 16.052], [6.861, 0.351, 13.162], [6.28, 1.433, 12.097], [6.619, 6.899, 6.039], [1.279, 1.457, 9.912], [10.218, 1.124, 9.767], [7.794, 5.005, 11.529], [3.594, 10.123, 8.462], [2.75, 7.057, 6.202], [7.888, 1.166, 14.202], [6.547, 7.248, 13.358], [7.134, 7.407, 10.809], [6.418, 1.572, 5.462], [9.166, 7.465, 5.607], [1.754, 2.265, 11.242], [3.431, 10.082, 6.856], [10.021, 4.987, 6.097], [7.791, 7.989, 6.322], [2.642, 0.963, 6.492], [6.151, 4.342, 5.488], [6.517, 0.387, 7.806], [2.935, 7.495, 11.767], [1.313, 7.574, 11.888], [3.306, 9.952, 10.035], [4.974, 1.821, 11.22], [9.66, 3.036, 8.017], [7.156, 5.842, 10.311], [9.029, 7.041, 8.769], [10.364, 6.546, 6.237], [6.956, 3.012, 6.031], [6.589, 1.735, 8.692], [8.534, 3.008, 5.635], [9.867, 3.431, 6.442], [9.071, 3.631, 13.26], [7.562, 7.958, 12.312], [7.341, 9.453, 5.769], [6.517, 7.569, 23.216], [8.909, 9.318, 21.209], [3.709, 0.568, 23.163], [1.6, 4.606, 15.816], [6.188, 2.319, 21.405], [10.326, 0.565, 21.694], [6.516, 0.569, 23.216], [3.66, 9.32, 21.206], [4.148, 7.372, 17.787], [1.957, 0.366, 14.128], [10.131, 0.767, 15.751], [6.806, 2.304, 19.243], [1.45, 2.348, 19.398], [7.66, 9.318, 22.793], [5.366, 7.612, 19.418], [9.609, 0.558, 17.85], [5.075, 7.569, 21.689], [2.707, 3.963, 19.095], [6.925, 9.425, 19.13], [10.667, 0.59, 19.655], [0.585, 5.351, 17.534], [6.188, 5.818, 21.404], [3.659, 2.32, 21.207], [1.267, 0.565, 23.219], [3.659, 5.822, 21.207], [7.834, 7.614, 19.301], [8.957, 4.069, 23.168], [9.446, 3.98, 17.805], [2.412, 5.816, 22.794], [6.516, 4.07, 23.218], [0.937, 9.317, 21.406], [2.004, 8.689, 15.614], [7.662, 5.818, 22.794], [2.412, 2.316, 22.794], [7.908, 3.952, 19.221], [7.661, 2.318, 22.794], [1.267, 4.067, 23.222], [3.708, 4.068, 23.162], [10.668, 7.49, 19.542], [8.464, 5.802, 17.738], [8.909, 2.32, 21.21], [4.827, 6.745, 14.126], [0.399, 9.388, 17.791], [3.709, 7.569, 23.165], [10.324, 7.566, 21.694], [5.076, 4.069, 21.69], [5.456, 0.558, 19.667], [9.939, 7.388, 16.048], [5.523, 5.633, 17.656], [6.939, 5.803, 19.147], [0.937, 5.816, 21.407], [10.093, 3.74, 15.761], [10.665, 4.122, 19.617], [2.544, 7.295, 19.196], [0.936, 2.317, 21.409], [4.245, 0.5, 17.983], [10.404, 9.234, 13.935], [2.589, 0.76, 19.088], [1.268, 7.566, 23.219], [2.413, 9.315, 22.793], [10.325, 4.066, 21.695], [1.592, 6.111, 14.671], [8.958, 7.569, 23.169], [8.958, 0.567, 23.167], [7.978, 0.673, 19.274], [9.439, 7.686, 17.918], [5.076, 0.57, 21.691], [1.678, 9.227, 19.225], [6.187, 9.319, 21.403], [4.608, 7.732, 15.784], [8.909, 5.82, 21.209], [3.312, 9.211, 17.935], [4.314, 4.18, 17.967], [8.392, 9.395, 17.608], [5.656, 5.329, 10.179], [3.69, 9.762, 14.788], [2.042, 2.007, 13.063], [7.485, 9.581, 12.361], [5.792, 10.298, 14.244], [10.491, 1.489, 13.427], [5.925, 2.878, 15.119], [5.372, 2.379, 17.814], [3.017, 5.699, 17.433], [9.334, 2.438, 14.575], [4.249, 3.097, 14.743], [1.938, 3.364, 14.221], [10.822, 2.334, 17.814], [4.373, 4.89, 14.285], [5.402, 4.096, 19.619], [5.888, 9.887, 17.479], [6.472, 1.068, 15.973], [0.712, 7.785, 14.886], [1.638, 5.652, 19.04], [3.344, 3.485, 16.426], [3.848, 1.825, 13.342]]}, "run_times": ["melt and quench of 2 cells with the learned potential PET-MAD, 64 runs (167 atoms): 2,597 to 5,814 s each on 4 vCPUs (AMD EPYC, Intel Xeon).", "r²SCAN relaxation in VASP, 128 runs (167 atoms): 1,083 to 16,173 s each on 16 vCPUs (AMD EPYC, Intel Xeon).", "HSE06 single point in VASP, 4 runs (167 atoms): 1,856 to 2,210 s each on 16 vCPUs (AMD EPYC, Intel Xeon)."]}